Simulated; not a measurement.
{"formula": "Nb2Pd9Au", "space_group": "P4/mmm", "property": "electric field gradients and quadrupole couplings", "method": {"name": "r²SCAN", "program": "our DFT code", "known_error": "These runs use's own PAW data, which differ from the ground state's."}, "notes": ["The gradients are for atoms at rest. Vzz is the tensor's principal value of largest size. A coupling is the size of eQVzz/h, for the isotope's tabulated quadrupole moment Q (Stone, IAEA, INDC(NDS)-0833, 2021). A site's number counts its element's sites in the structure's order.", "Spin–orbit coupling is left out, which can move the gradients at and beside Au. In our tests it moved some heavy elements' by next to nothing, and Bi's in Bi₂Se₃ by over half."], "caution": "Some of these results are doubtful; see the notes after them.", "values": {"sites": {"Nb": {"Vzz_1e21_V_per_m2": null}, "Pd1": {"Vzz_1e21_V_per_m2": null}, "Pd2": {"Vzz_1e21_V_per_m2": -6.77, "asymmetry": 0.12, "isotope": "105Pd", "quadrupole_coupling_size_MHz": 108, "highest_NQR_line_MHz": 32.3}, "Pd3": {"Vzz_1e21_V_per_m2": -8.62, "asymmetry": 0.0, "isotope": "105Pd", "quadrupole_coupling_size_MHz": 138, "highest_NQR_line_MHz": 41.3}, "Pd4": {"Vzz_1e21_V_per_m2": -7.22, "asymmetry": 0.57, "isotope": "105Pd", "quadrupole_coupling_size_MHz": 115, "highest_NQR_line_MHz": 32.8}, "Au": {"Vzz_1e21_V_per_m2": 4.24, "asymmetry": 0.0, "Vzz_axis": "along c", "isotope": "197Au", "quadrupole_coupling_size_MHz": 56.1, "highest_NQR_line_MHz": 28.1}}}, "structure": {"cell": {"a": 3.946, "c": 11.866}, "sites": [["Nb", "2g", 0, 0, 0.3262], ["Pd", "1c", 0.5, 0.5, 0], ["Pd", "2e", 0, 0.5, 0.5], ["Pd", "2h", 0.5, 0.5, 0.3388], ["Pd", "4i", 0, 0.5, 0.1754], ["Au", "1a", 0, 0, 0]], "relaxed_in": "r²SCAN", "starting_structure": "a calculated one from the Alexandria database"}, "ground_state": {"method": "r²SCAN", "program": "our DFT code", "energy_above_hull_meV_per_atom": 6, "magnetic_order": "none"}, "notes_on_the_results": {"notes": ["In 10²¹ V/m², Vzz comes out as +0.17 (asymmetry 0.00) at Nb and −0.22 (asymmetry 0.00) at Pd1. That isn't given as a value, since it changes much with the k-points.", "At Au, a coarser mesh of k-points changes the gradient by 12%.", "By Löwdin's projections in our DFT code, Au's d orbitals hold 9.75 electrons, and dxy + dx²−y² − (dxz + dyz)/2 − dz² is 0.00, with z along the axis of Vzz. These counts move charge from anions to cations, so they compare only between sites with like neighbours, and to about 0.03 electron. A positive imbalance makes Vzz more positive, but uneven p orbitals, which aren't counted, often outweigh it.", "The gradient at Pd2, Pd3 and Pd4 is what is left of large parts that cancel. In our repeats of gradients over 0.3 × 10²¹ V/m² that passed our other checks, our DFT code's and VASP's sizes differed by over a quarter at 3 of 36 sites of Pd.", "The gradient at Au is less sure than the known error says. Those of linear gold(I) were 11 to 38% too small, and those of square-planar gold(III) up to 1.9 mm/s off, most of all where the measured one is near zero.", "At Pd2, Pd3 and Pd4, a coarser mesh of k-points may change the gradient by up to a quarter, or by 0.04 × 10²¹ V/m² where it is small."]}, "run_times": {"this_property": ["Our DFT code, r²SCAN single point with electric field gradients (12 atoms, 1,014 k-points): 94 s on 4 vCPUs (Intel Xeon).", "Our DFT code, r²SCAN single point with electric field gradients on a coarser k-mesh as a check (12 atoms, 486 k-points): 53 s on 4 vCPUs (Intel Xeon).", "Our DFT code, r²SCAN single point (12 atoms, 486 k-points): 30 s on 4 vCPUs (AMD EPYC).", "Together these used 12 vCPU-minutes."]}}